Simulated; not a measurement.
{"formula": "Ba2SeO5", "space_group": "I4mm", "property": "spin–orbit splittings at the band edges", "method": {"name": "r²SCAN with spin–orbit coupling", "program": "dft", "known_error": "In our tests on 11 semiconductors with no atom heavier than tellurium, r²SCAN's split-off energies were typically 5% under the measured ones (in Carrier and Wei, arXiv:cond-mat/0403409), while its gaps are usually too narrow, and its spin splittings have had only one test against measurement (Sakano et al., arXiv:1205.3005)."}, "notes": ["The bands, and so the gap, were made self-consistent with spin–orbit coupling, with no atom moved.", "The remaining notes are on the crystal's structure and ground state.", "The gap in r²SCAN is typically 20 to 30% too narrow, by our tests."], "structure": {"cell": {"a": 5.99, "c": 7.648}, "sites": [["Ba", "4b", 0, 0.5, 0], ["Se", "2a", 0, 0, 0.2294], ["O", "2a", 0, 0, 0.0107], ["O", "8c", 0.2044, 0.2044, 0.2781]], "relaxed_in": "r²SCAN", "starting_structure": "a calculated one from the Alexandria database"}, "values": {"r²SCAN_gap_without_the_coupling_eV": 2.6, "r²SCAN_gap_with_the_coupling_eV": 2.6, "valence_top_at": "Γ", "conduction_bottom_at": "Γ", "valence_spin_splitting_meV": 0, "valence_spin_splitting_coefficient_α_eV_Å": "under 0.05", "conduction_spin_splitting_meV": 0, "conduction_spin_splitting_coefficient_α_eV_Å": "under 0.05"}, "ground_state": {"method": "r²SCAN", "program": "dft", "energy_above_hull_meV_per_atom": 28, "magnetic_order": "none"}, "notes_on_the_results": {"notes": ["Without the coupling, neither edge is a threefold level that lies clear of the other bands, so no split-off energy is given.", "Spins at the valence edge: the band's two branches lie within 1 meV of each other. Near Γ they have no splitting that is linear in k, or one with a coefficient under 0.05 eV Å. The fit gives about 0.006, which is too small to be resolved here.", "Spins at the conduction edge: the band's two branches lie within 1 meV of each other. Near Γ they have no splitting that is linear in k, or one with a coefficient under 0.05 eV Å. The fit gives about 0.044, which is too small to be resolved here."]}, "run_times": {"this_property": ["r²SCAN+SOC single point with band energies (8 atoms, 75 k-points, with a search for the band edges over many further k-points): 21 s on 16 vCPUs (AMD EPYC)."]}}